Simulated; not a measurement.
{"formula": "LaZrTi", "space_group": "P4/nmm", "property": "magnetic ground state among collinear orders", "method": {"name": "r²SCAN", "program": "dft", "known_error": "On metals with no moment on V to Ni or in an f shell in our tests, it told rightly whether a magnet has a net moment or is an antiferromagnet in 4 of 7, gave moments to 7 of 18 that have no magnetic order, and made weak magnets' moments several times too large. Its competing phases and elements may have used any of our builds. Put on one zero, their energies agreed within 0.13 meV per atom in nine of ten, but about one magnetic run in fifty ended in another state."}, "structure": {"origin_choice": 2, "cell": {"a": 3.508, "c": 12.223}, "sites": [["La", "2c", 0.25, 0.25, 0.1142], ["Zr", "2c", 0.25, 0.25, 0.6896], ["Ti", "2c", 0.25, 0.25, 0.4525]], "relaxed_in": "r²SCAN", "starting_structure": "a calculated one from the Alexandria database"}, "values": {"magnetic_order": "none", "kind_of_order_is_decided_in_this_method": true, "net_moment_μB_per_formula_unit": 0.0}, "ground_state": {"method": "r²SCAN", "program": "dft", "energy_above_hull_meV_per_atom": 115}, "notes_on_the_results": {"notes": ["No lower state came from starting with parallel or opposed spins. The first, coarse run had moments, which died in the relaxation."]}}